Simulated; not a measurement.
{"material": "amorphous In₄₇Zn₂₇W₁₆Ga₁₀ oxide", "nominal_atomic_percent": {"Ga": 3.84, "In": 18.04, "O": 61.61, "W": 6.14, "Zn": 10.36}, "how_its_cells_were_made": "The learned potential PET-MAD-S 1.6 cooled 6 melts of about 100 atoms (starting temperature 3000 to 3400 K) at 66 to 76 K/ps, with its pressure corrected to DFT's, to 45% of their starting temperature, and then to 300 K in a few ps. VASP, in r²SCAN+rVV10 without spin, then relaxed each glass's atoms and volume at 0 K. Springs kept the hot anions from pairing. So fast a quench leaves more disorder than a real glass has, and the composition may really crystallise or unmix.", "cell": "Number 1 of 6. One cell's values scatter about the glass's.", "atoms_in_the_cell": {"Ga": 4, "In": 18, "O": 61, "W": 6, "Zn": 10}, "structure": {"method": "A learned potential's quench, last relaxed in r²SCAN+rVV10 by our DFT code.", "cubic_cell_side_angstrom": 10.808, "positions_angstrom": {"Ga": [[0.01, 10.34, 10.77], [3.1, 5.93, 2.53], [0.93, 6.0, 10.75], [10.61, 4.63, 2.58]], "In": [[4.11, 2.59, 3.47], [0.36, 7.71, 2.25], [0.62, 10.65, 7.59], [3.36, 5.67, 8.79], [5.77, 5.86, 0.3], [5.0, 5.96, 5.92], [5.27, 8.3, 3.28], [10.78, 7.32, 7.69], [10.31, 9.8, 4.57], [4.94, 8.5, 8.3], [1.58, 4.98, 5.0], [4.88, 0.59, 0.99], [2.94, 3.18, 0.44], [7.34, 8.45, 6.14], [2.34, 8.09, 5.57], [2.2, 10.47, 2.67], [7.45, 3.15, 2.22], [5.63, 3.11, 9.05]], "O": [[1.25, 9.44, 1.01], [7.26, 5.17, 1.49], [4.73, 6.8, 1.97], [4.09, 9.62, 1.85], [10.37, 7.13, 0.39], [4.35, 1.75, 10.11], [2.11, 3.73, 9.34], [8.03, 4.82, 6.72], [8.96, 10.01, 0.17], [2.34, 6.87, 0.91], [7.06, 4.64, 9.21], [0.59, 1.71, 6.64], [7.53, 7.02, 10.01], [3.48, 4.17, 2.2], [0.21, 9.08, 6.39], [9.23, 0.23, 8.55], [3.67, 7.21, 7.14], [2.82, 3.22, 5.0], [7.37, 8.03, 1.77], [6.49, 7.1, 4.63], [9.55, 9.24, 2.61], [3.42, 6.24, 4.47], [7.72, 4.16, 4.03], [3.95, 9.1, 4.64], [9.66, 5.8, 8.81], [0.39, 9.34, 9.21], [10.14, 3.11, 8.92], [0.04, 1.23, 0.57], [6.61, 9.89, 3.27], [5.69, 2.18, 2.14], [6.74, 9.74, 8.75], [0.77, 4.36, 0.77], [1.26, 5.9, 3.04], [5.44, 1.04, 4.87], [3.04, 1.47, 1.79], [4.63, 7.12, 9.89], [3.01, 0.66, 4.43], [7.21, 1.7, 9.8], [9.5, 6.17, 2.77], [6.69, 10.43, 0.55], [8.32, 2.06, 5.41], [1.17, 4.23, 7.01], [6.41, 2.64, 7.17], [3.63, 9.58, 9.6], [5.55, 9.64, 6.5], [1.57, 1.24, 8.92], [0.42, 0.64, 3.65], [1.28, 8.82, 3.78], [9.45, 3.28, 1.76], [4.03, 1.22, 7.14], [1.55, 6.72, 9.14], [4.46, 4.44, 10.32], [0.25, 3.63, 4.05], [5.51, 3.95, 5.12], [6.37, 6.93, 7.47], [8.25, 0.81, 2.6], [8.75, 7.52, 7.33], [4.46, 4.51, 7.53], [0.93, 6.65, 6.0], [2.71, 9.97, 6.75], [8.42, 9.97, 5.34]], "W": [[7.91, 6.09, 8.5], [7.3, 3.47, 5.8], [4.18, 10.74, 5.73], [7.83, 0.04, 9.6], [0.9, 2.9, 8.14], [7.89, 9.78, 1.93]], "Zn": [[8.61, 6.59, 0.92], [10.3, 2.99, 0.02], [4.16, 3.01, 6.39], [1.17, 2.05, 4.79], [3.39, 0.55, 8.88], [3.9, 8.16, 0.6], [7.68, 6.02, 3.47], [10.1, 1.49, 2.38], [1.98, 8.58, 9.97], [7.34, 0.57, 4.57]]}}, "density": {"method": "The volume that VASP's r²SCAN+rVV10 gave after the learned potential's quench.", "known_error": "It was 4% from the measured density (root mean square) in 45 oxide glasses and dense films.", "g_per_cm3": 6.68}, "thermal_conductivity": {"method": "Calculated by the harmonic theory of Allen and Feldman, in r²SCAN+rVV10 without spin, by our plane-wave PAW DFT code. That relaxed the cell's atoms again at its volume, to 0.003 eV/Å, and found its force constants by perturbation theory, at 500 eV and Γ. They were interpolated to 4×4×4 wavevectors, with the long-ranged forces of the Born charges. A mode's diffusivity sums its couplings to the others by the heat flux, and we gave that sum's delta function a Gaussian's standard deviation of 1 meV, which is four spacings of the lower half of the modes. The modes have Bose–Einstein statistics, and the structure is frozen at every temperature. Anharmonicity, the long free paths of sound waves, any electrons' heat and a film's interfaces are left out.", "known_error": "It usually reads low, and it failed its check on films. For about 55 bulk oxide glasses at room temperature, it gave a median 0.8 of the measured value, and 0.65 to 1.1 for eight in ten. About a quarter of those were measured as diffusivities, which we multiplied by our own heat capacities. For 19 oxide and nitride films the median was 0.8 too, but that range was 0.5 to 1.6, and it predicted the changes between one laboratory's films no better than assuming none. In–Zn and In–Ga–Zn oxides read 0.45 to 0.75, and no oxide of Hf or Zr could be checked. Other temperatures are nearly unchecked, and the cold values can be much lower still, as Si₃N₄'s was at 100 K.", "at_300_k_w_per_m_k": 0.757, "along_x_y_and_z_at_300_k_w_per_m_k": [0.692, 0.779, 0.799], "by_temperature_w_per_m_k": {"100 K": 0.432, "150 K": 0.563, "200 K": 0.652, "250 K": 0.714, "300 K": 0.757, "400 K": 0.809, "500 K": 0.838, "600 K": 0.854}}, "dielectric_response": {"method": "Perturbation theory in r²SCAN+rVV10 by our DFT code, on a shifted 2×2×2 mesh, with the ions' part from the harmonic modes at Γ. One soft mode can dominate that part in a cell.", "known_error": "These weren't themselves checked against measurements. In 356 oxide cells both constants were a median 2% above those of a method in VASP, whose static constant erred by about 25% against measured oxides. That one was 1.6 to 1.8 times too high for five of nine films with much La or Zr, and only 0.4 to 0.6 of the four highest measured constants, those of Nb₂O₅, SrTa₂O₆, LaLuO₃ and a bismuth borate.", "electronic_dielectric_constant": 4.31, "static_dielectric_constant": 19.7, "mean_born_charges_e": {"Ga": 3.04, "In": 3.42, "O": -2.14, "W": 5.79, "Zn": 2.19}}, "run_times": ["r²SCAN+rVV10 relaxation, perturbation theory with a field and Allen–Feldman sums in our DFT code (99 atoms): 753 s on 16 vCPUs (AMD EPYC)."]}